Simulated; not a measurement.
{"formula": "Ho6FeBi2", "space_group": "P-62m", "property": "electric field gradients and quadrupole couplings", "method": {"name": "r²SCAN+rVV10", "program": "our DFT code", "known_error": "In our tests on 74 crystals, none a known magnet or with a U, 83 quadrupole couplings lay typically 10% from the measured ones, but small ones can be far off, and in four salts with nearly degenerate d orbitals Fe's Mössbauer splittings were mostly 1.6 to 3 times too large."}, "notes": ["The gradients are for atoms at rest. Vzz is the tensor's principal value of largest size. A coupling is the size of eQVzz/h, for the isotope's tabulated quadrupole moment Q (Stone, IAEA, INDC(NDS)-0833, 2021, and for Bi arXiv:2503.19488). A site's number counts its element's sites in the structure's order. The gradients are calculated with harder PAW data than usual, which can change the gradients at elements other than Bi by about a tenth.", "Spin–orbit coupling is left out, which can move the gradients at and beside Bi. In our tests it moved some heavy elements' by next to nothing, and Bi's in Bi₂Se₃ by over half.", "The gradients are those of the magnetic state, whose order, uneven filling of the orbitals or slight distortion can give a site a gradient or an asymmetry that the structure's symmetry forbids. Where it makes a site's atoms differ, the largest is given. An NQR line leaves out the hyperfine field of that order, which would split it.", "In our tests on five metals of lanthanides with 4f in the core, each relaxed in both codes, our DFT code's and VASP's gradients at atoms other than the lanthanide and Pt differed by up to a quarter, and small ones and their asymmetries by more.", "Any hyperfine field from the 4f moments of Ho is left out.", "The remaining notes are on the crystal's structure and ground state.", "Ho is calculated as trivalent, with its 4f electrons held in the core, so their moment and levels are left out. Its PAW file is pslibrary's, regenerated with an added f projector that was set by agreement with VASP.", "The ground state's values with spin–orbit coupling are our DFT code's without it, plus the changes that VASP finds in r²SCAN, since our DFT code can't add it with our PAW files that hold 4f electrons in the core.", "r²SCAN+rVV10 can give a metal moments that are too large, or that the real one lacks, and can choose the wrong order."], "caution": "Some of these results are doubtful; see the notes after them.", "values": {"sites": {"Ho1": {"Vzz_1e21_V_per_m2": null}, "Ho2": {"Vzz_1e21_V_per_m2": null}, "Fe": {"Vzz_1e21_V_per_m2": -0.74, "asymmetry": 0.0}, "Bi": {"Vzz_1e21_V_per_m2": -5.04, "asymmetry": 0.0, "Vzz_axis": "along c", "isotope": "209Bi", "quadrupole_coupling_size_MHz": 51.4, "highest_NQR_line_MHz": 8.56}}}, "structure": {"cell": {"a": 8.233, "c": 4.144}, "sites": [["Ho", "3f", 0.3959, 0, 0], ["Ho", "3g", 0.7665, 0, 0.5], ["Fe", "1a", 0, 0, 0], ["Bi", "2d", "1/3", "2/3", 0.5]], "relaxed_in": "r²SCAN+rVV10", "starting_structure": "a measured one from the Crystallography Open Database"}, "ground_state": {"method": "r²SCAN+rVV10", "program": "our DFT code", "energy_above_hull_meV_per_atom": 0, "magnetic_order_without_4f_moments": "ferrimagnetic"}, "notes_on_the_results": {"notes": ["In 10²¹ V/m², Vzz comes out as −6.17 (asymmetry 0.81) at Ho1 and +5.92 (asymmetry 0.45) at Ho2. That isn't given as a value, since the 4f electrons are frozen as a round shell, which leaves out their own gradient.", "By Löwdin's projections, Bi's p orbital along the axis of Vzz holds 1.30 electrons, and the two across it 1.28 each on average. These counts move charge from anions to cations, so they compare only between sites with like neighbours, and to about 0.03 electron. In our tests an imbalance of under 0.2 electron followed the gradient poorly.", "At Fe, a coarser mesh of k-points may change the gradient by up to a quarter, or by 0.04 × 10²¹ V/m² where it is small.", "Where the asymmetry is near 1, Vzz's sign and axis say little."]}, "run_times": {"this_property": ["Our DFT code, r²SCAN+rVV10 single point with electric field gradients, 2 runs (9 atoms, spin-polarised, 800 eV cutoff): 2.0 min (960 k-points) and 4.0 min (2,000 k-points) on 16 vCPUs (AMD EPYC).", "Our DFT code, r²SCAN+rVV10 single point (9 atoms, 576 k-points, spin-polarised): 59 s on 16 vCPUs (AMD EPYC).", "Together these used 1.8 vCPU-hours."]}}